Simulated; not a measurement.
{"formula": "ScUO4", "space_group": "P2_1/c", "property": "magnetic ordering temperature, exchange couplings and magnons", "method": {"name": "r²SCAN+U (U = 1 eV on uranium) fit to collinear orders' energies, with a classical Monte Carlo", "program": "The DFT code and UppASD 6.0.2", "known_error": "Our tests had too few crystals with such spins to give its error."}, "notes": ["The couplings are from the energies of collinear orders, with the relaxed crystal held. 18 runs were made, in cells of up to 24 atoms. The k-meshes have 30 to 60 points.", "The Curie–Weiss temperature is much rougher than an ordering temperature, and can have the wrong sign where couplings compete.", "With the same couplings, quantum spins S would have mean-field and Curie–Weiss temperatures (S + 1)/S times as large as these classical ones.", "With a U the couplings and magnons may still be too strong. Classical spins order too low, which can hide that in the temperature.", "The remaining notes are on the crystal's structure and ground state.", "The ground state's moments on uranium are the spins alone, without the orbital moments that spin–orbit coupling brings. The real moments on uranium, and their order, may be quite different, or they may vanish.", "In our tests on UO₂, CeO₂ and CeF₃, the gap in r²SCAN+U was about 1 to 3 eV too narrow (against the measured gaps in Chen and Kaltsoyannis, J. Phys. Chem. C 126, 11426, 2022; Lukens et al., Chemical Science, 2023; and Itoh et al., Journal of Luminescence, 2009).", "With spin–orbit coupling a gap in r²SCAN+U is usually too narrow, so it needn't be nearer the real one than the gap without.", "r²SCAN+U can choose the wrong magnetic order, or give one to a crystal that really has none."], "caution": "The crystal's structure or ground state is in some doubt; see the notes after the results.", "structure": {"cell": {"a": 5.889, "b": 4.974, "c": 6.049, "beta": 112.28}, "sites": [["Sc", "2a", 0, 0, 0], ["U", "2d", 0.5, 0, 0.5], ["O", "4e", 0.158, 0.1921, 0.3454], ["O", "4e", 0.3412, 0.6859, 0.6465]], "relaxed_in": "r²SCAN+U (U = 1 eV on uranium)", "starting_structure": "a guess, made by putting other elements into another crystal's structure, and relaxing or resizing it with learned potentials"}, "values": {"neel_temperature_K": null}, "ground_state": {"method": "r²SCAN+U", "program": "dft", "energy_above_hull_meV_per_atom": 13, "magnetic_order": "antiferromagnetic"}, "notes_on_the_results": {"notes": ["Because of the f moments of U, none of the figures below is given as a value.", "They are fitted to E = −Σ J e·e over pairs of unit vectors, so a positive J favours parallel spins. There are 7 couplings, out to 7.7 Å, which take in those of longer bonds. Of the couplings, 2 are too small to tell from none, and taken as none. The fit has no separate term for one bond within that reach, at 7.71 Å, so its coupling is either missing or taken in by others. The fit misses the energies by 0.01 meV per spin, where those energies span 1.1 meV per spin. The spins are U 1.0 μB, by the orders' net moments. Spin–orbit coupling is left out, and the functional describes the f moments of U badly, so what follows may be far from the truth.", "The chief couplings in meV, each with the first atom's number of such neighbours and how their spins lie: U–U −0.23 (4 at 3.92 Å, opposed), −0.04 (2 at 4.97 Å, parallel), +0.05 (4 at 6.04 Å, parallel), −0.08 (2 at 6.65 Å, opposed), −0.01 (2 at 7.71 Å, opposed).", "All of one atom's couplings add up to: U +1.23 meV. In such a sum each counts as positive where it favours this order. In the model, parallel spins lie 1.1 meV per spin above this order, with the structure held.", "In the model this order is stable against every small turn, so no spiral, canting or other order lies lower.", "In a classical Monte Carlo (UppASD) it orders at 3.5 K, against 4.8 K in mean field. The Curie–Weiss temperature is −3.8 K for these classical spins.", "Magnons, by UppASD's linear spin-wave theory without anisotropy: their band is 3.0 meV wide, and long waves travel at 1.2 km/s in the fastest direction and 0.76 in the slowest.", "The remaining notes are on the crystal's structure and ground state.", "The crystal lies 13 meV per atom above another structure of this formula, one from our own calculations in space group P2_1/c too but with its atoms arranged differently."]}, "run_times": {"this_property": ["r²SCAN+U single point, 15 runs (spin-polarised): from 56 s (12 atoms, 60 k-points) to 3.6 min (24 atoms, 32 k-points) on 4 vCPUs (Intel Xeon), summing to 35 min.", "r²SCAN+U single point, 3 runs (24 atoms, spin-polarised): from 18 s to 57 s (both of those: 32 k-points) on 16 vCPUs, summing to 1.7 min.", "UppASD, classical Heisenberg Monte Carlo temperature scan with the model's ground state and spin waves (4 spins and 28 couplings per cell, supercells of some thousands of spins): 17 s on 16 vCPUs (Intel Xeon).", "Together these used 2.8 vCPU-hours."]}}